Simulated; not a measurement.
{"formula": "ZrS2", "space_group": "R-3m", "property": "one free layer's structure and bands, and the energy to peel it off the crystal", "method": {"name": "r²SCAN+rVV10, with HSE06 for the gap that is marked so", "program": "dft", "known_error": "In our tests its exfoliation energies lay within the wide scatter of measurements for three crystals and 35% under the one measurement for a fourth, the gaps of 11 monolayers were on average a fifth narrower than tunnelling spectra give on a substrate (which itself narrows them), and the ionisation energies of three dichalcogenides were within 0.15 eV of the usual values on a substrate, so that with the narrow gaps their affinities came out 0.4 to 0.6 eV too large, while wide-gap BN's ionisation energy was 1.5 eV too small. Those tests were all without HSE06."}, "notes": ["The layer's values leave out spin–orbit coupling.", "The shortest contact between the crystal's layers is S–S.", "The layer was relaxed with about 14 Å of vacuum between its images, keeping its symmetry, and wasn't tested for distortions or unstable vibrations. Its cell is converged to about 0.3% by its stress, with any steps made between relaxations in fixed cells.", "The space group and the ground state are the bulk crystal's, as are the sizes of the errors in the later notes, though their warnings about the method hold for the layer too.", "The remaining notes are on the crystal's structure and ground state.", "The gap in r²SCAN+rVV10 is typically 20 to 30% too narrow, by our tests."], "caution": "Some of these results are doubtful; see the notes after them.", "values": {"exfoliation_energy_meV_per_Å2": 16.9, "exfoliation_energy_meV_per_atom": 66, "exfoliation_energy_from_a_better_stacking_meV_per_Å2": 17.9, "layer_band_gap_eV": 1.52, "layer_gap_is_direct": false, "layer_least_direct_gap_eV": 2.02, "layer_valence_top_at": "Γ", "layer_conduction_bottom_at": "M", "layer_band_gap_hse06_eV": 2.02, "layer_ionisation_energy_eV": 6.79, "layer_electron_affinity_eV": 5.27, "layer_magnetic_order": "none", "layer_thickness_between_outermost_nuclei_Å": 2.88, "layer_strain_when_freed_percent": 0.0, "layer_spacing_in_the_crystal_Å": 5.93, "shortest_contact_between_layers_Å": 3.66}, "structure": {"free_layer": {"layer_group_in_its_standard_setting": "p-3m1", "cell": {"a": 3.676, "b": 3.676, "gamma": 120.0}, "columns": ["element", "x", "y", "height_Å"], "atoms": [["Zr", 0.0, 0.0, 0.0], ["S", 0.3333, 0.6667, -1.441], ["S", 0.6667, 0.3333, 1.441]], "relaxed_in": "r²SCAN+rVV10"}, "bulk_crystal": {"cell": {"a": 3.676, "c": 35.553}, "sites": [["Zr", "6c", 0, 0, 0.0824], ["S", "6c", 0, 0, 0.2104], ["S", "6c", 0, 0, 0.3752]], "relaxed_in": "r²SCAN+rVV10", "starting_structure": "a calculated one from the Alexandria database"}}, "ground_state": {"method": "r²SCAN+rVV10", "program": "dft", "energy_above_hull_meV_per_atom": 0, "magnetic_order": "none"}, "notes_on_the_results": {"notes": ["By an estimate from runs of rigid layers, the crystal would gain 1.0 meV/Å² by sliding its layers to another stacking.", "Where the edges lie is less sure than the gap, since other valleys may come close.", "In HSE06, by the DFT code, at the same positions and without spin–orbit coupling, the layer's gap is 2.02 eV, indirect by 0.58 eV. The crystal's gap in HSE06 is 1.63 eV."]}, "run_times": {"this_property": ["r²SCAN+rVV10 single point, 11 runs: from 5 s to 8 s (both of those: 6 atoms, 108 k-points) on 4 vCPUs (AMD EPYC), summing to 67 s.", "r²SCAN+rVV10 relaxation in a fixed cell, 2 runs (3 atoms, 36 k-points, cell with vacuum): 6 s (2 steps) and 6 s (4 steps) on 4 vCPUs (AMD EPYC).", "r²SCAN+rVV10 single point with band energies, 2 runs (3 atoms, 36 k-points, cell with vacuum): 5 s (bands at 8 k-points) and 7 s (bands at 38 k-points) on 4 vCPUs (AMD EPYC).", "HSE06 single point with band energies, 3 runs: from 8 s (3 atoms, 72 k-points, bands at 3 k-points, cell with vacuum) to 14 s (6 atoms, 121 k-points, bands at 1 k-point) on 16 vCPUs (AMD EPYC), summing to 35 s.", "Together these used 15 vCPU-minutes."]}}